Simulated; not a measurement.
{"formula": "Ta4Nb3Co6", "space_group": "R-3m", "property": "magnetic ground state among collinear orders", "method": {"name": "r²SCAN", "program": "dft", "known_error": "On metals of V to Ni other than oxides and halides in our tests, it told rightly whether a magnet has a net moment or is an antiferromagnet in 82 of 96, made strong magnets' net moments 14% too large on average, and gave moments to 13 of 22 that have no magnetic order. Its competing phases and elements may have used any of our builds. Put on one zero, their energies agreed within 0.13 meV per atom in nine of ten, but about one magnetic run in fifty ended in another state."}, "notes": ["The moments are spins alone, and a site's is that within a sphere whose radius is about 0.4 of its atom's shortest bond.", "The values with spin–orbit coupling rest on a further run, with no atom moved and the spins started along c. All the others leave it out.", "r²SCAN puts the magnetic metals Cr, Fe and Co too low in energy beside many of their compounds, so one that has been made can seem unstable, most of all where that element is among its competing phases.", "Plain r²SCAN's moments in the antiferromagnetic metals that we tested were about right where the measured ones are large, but 1 to 2 μB too high where those are about 2 μB or less. Plain r²SCAN also gives moments, small or large, to many metals that have no magnetic order."], "caution": "Some of these results are doubtful; see the notes after them.", "values": {"magnetic_order": "antiferromagnetic", "kind_of_order_is_decided_in_this_method": false, "net_moment_μB_per_formula_unit": 0.0, "site_moments_μB": {"Co": [1.06, -1.06, 0.96, -0.96, 0.73, -0.73]}, "with_spin_orbit": {"sizes_of_spin_moments_μB": {"Co": {"from": 0.72, "to": 1.06}}}, "without_it_on_the_same_k_points": {"sizes_of_spin_moments_μB": {"Co": {"from": 0.73, "to": 1.07}}}, "list_of_orders": [{"order": "the ground state's order (spins opposed in 2/3 of the Co–Co pairs at 2.41 Å, 2/3 at 2.54 Å, 1/3 at 4.29 Å and none at 4.65 Å)", "energy_meV_per_magnetic_atom": -25}, {"order": "spins opposed in 2/3 of the Co–Co pairs at 2.41 Å, 2/3 at 2.54 Å, 1/3 at 4.29 Å and all at 4.65 Å", "energy_meV_per_magnetic_atom": -21}, {"order": "spins opposed in 2/3 of the Co–Co pairs at 2.41 Å, 2/3 at 2.54 Å, 2/3 at 4.29 Å and none at 4.65 Å", "energy_meV_per_magnetic_atom": -18.0}, {"order": "spins opposed in 2/3 of the Co–Co pairs at 2.41 Å, 2/3 at 2.54 Å, 2/3 at 4.29 Å and all at 4.65 Å", "energy_meV_per_magnetic_atom": -18.0}, {"order": "parallel spins (1.2 μB on Co)", "energy_meV_per_magnetic_atom": 0}]}, "structure": {"cell": {"a": 4.948, "c": 26.211}, "sites": [["Ta", "6c", 0, 0, 0.3456], ["Ta", "6c", 0, 0, 0.4498], ["Nb", "3a", 0, 0, 0], ["Nb", "6c", 0, 0, 0.1653], ["Co", "18h", 0.1624, 0.8376, 0.7447]], "relaxed_in": "r²SCAN", "starting_structure": "a calculated one from the Open Quantum Materials Database"}, "ground_state": {"method": "r²SCAN", "program": "dft", "energy_above_hull_meV_per_atom": 63}, "notes_on_the_results": {"notes": ["By their coarse meshes of k-points, the list's energies can be several meV off.", "Another structure of this formula, one from OQMD in space group R-3m too but with its atoms arranged differently, lies 18 meV per atom below the crystal.", "The magnetic order is undecided, since the lowest states are too close to rank with confidence. One of them has a net moment of 2.3 μB per formula unit, and the values are for another. Spins are opposed in 2/3 of the Co–Co pairs at 2.41 Å and in 2/3 at 2.54 Å. The spins form (110) layers 1.2 Å apart, two up and two down.", "This is the lowest state found from 18 collinear starts. The list's distances and energies, per Co, are from rougher runs with fewer k-points, on one structure close to the final one. With the two compared states relaxed and with the full k-points, this state lies 8.0 meV per Co below parallel spins. The list leaves out further states, from −15.8 up.", "By our own fit to the orders' energies, the couplings compete. So a non-collinear order, which this search leaves out, may be lower.", "In its magnetic order, a distortion strains the crystal by up to 0.4%, which is averaged out in the structure that is given."]}}